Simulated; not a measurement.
{"formula": "PtF4", "space_group": "Fdd2", "property": "relaxed structure and formation energy", "method": {"name": "r²SCAN", "program": "our DFT code", "known_error": "On oxides and halides in our tests, it missed measured formation enthalpies by 0.07 eV per atom and volumes by 1% on average. Its competing phases and elements may have used any of our builds. Put on one zero, their energies agreed within 0.13 meV per atom in nine of ten, but about one magnetic run in fifty ended in another state."}, "notes": ["A learned potential took the relaxation's first steps, and DFT finished it. No distortion of lower symmetry was looked for, except any that an order of spins or orbitals brings, so the crystal may be unstable against one.", "The values with spin–orbit coupling rest on a further run, with no atom moved. All the others leave it out. In our tests on six compounds, our DFT code and VASP differed by 0.01 eV per atom on average in the coupling's effect on the formation energy.", "The hull is built from a list of measured and predicted phases of these elements, in the same method. Most of those were relaxed by a learned potential and then loosely by DFT, which in a few left the potential's cell as it was.", "In our tests the cohesive energies of 22 transition metals missed by 0.4 eV per atom on average, and a compound carries its elements' errors in proportion.", "A label such as F1 counts that element's sites, in the structure's order.", "The formation energy is relative to fcc Pt and F₂ molecules.", "Our list of phases has no other structure of this formula, so none was compared.", "In our tests on compounds of Rh, Ir, Pd, Pt or Au with oxygen or a halogen, the gap in r²SCAN was typically 30 to 50% narrower than HSE06's, which may itself be too wide.", "With spin–orbit coupling a gap in r²SCAN is usually too narrow, so it needn't be nearer the real one than the gap without."], "values": {"formation_energy_eV_per_atom": -1.44, "energy_above_hull_meV_per_atom": 0, "cohesive_energy_eV_per_atom": 3.28, "band_gap_eV": 1.84, "gap_is_direct": false, "least_direct_gap_eV": 1.86, "density_g_per_cm3": 7.06, "volume_Å3_per_atom": 12.75, "magnetic_order": "none", "formation_energy_with_spin_orbit_eV_per_atom": -1.469, "band_gap_with_spin_orbit_eV": 1.71, "least_direct_gap_with_spin_orbit_eV": 1.71, "dimensions_of_bonding": 3, "is_polar": true, "nearest_neighbours_Å": {"Pt–F": 1.88}, "neighbours": {"Pt": "6 F (2 at 1.88, 2 at 1.97 and 2 at 2.04 Å) [PtF₆ octahedron, angles 86 to 94°]", "F1": "1 Pt at 1.88 Å", "F2": "2 Pt at 1.97 and 2.04 Å (130° apart)"}, "shortest_distances_of_other_pairs_Å": {"Pt–Pt": 3.63}, "lowest_mixture_of_other_formulas": [{"formula": "PtF5", "space_group": "P2_1/c", "share_of_atoms": 0.6, "formation_energy_eV_per_atom": -1.313, "structure_is_from": "the Materials Project"}, {"formula": "PtF3", "space_group": "R-3c", "share_of_atoms": 0.4, "formation_energy_eV_per_atom": -1.296, "structure_is_by_analogy": true}], "energy_above_that_mixture_meV_per_atom": -134}, "measured": ["Measured at 293 K: a = 9.284 Å, b = 9.590 Å and c = 5.712 Å (European Journal of Solid State and Inorganic Chemistry 29, 625, 1992; COD 4030430). The relaxed volume is 0.2% larger. In the measured cell, the relaxed fractional coordinates put every atom within 0.07 Å of its measured place.", "The measured enthalpy of formation is −1.412 eV per atom, at 298 K, by solution calorimetry, taken here to be of the form with space group Fdd2 (Hopkins and Nelson, Journal of the Chemical Society, Dalton Transactions, 1984).", "A measured enthalpy of formation is usually for about 298 K, and from the elements in their standard states. It includes zero-point motion and the heat that the compound and its elements take up from 0 K, which a calculated formation energy leaves out.", "Measured: density 7.08 g/cm³.", "Measured: formation enthalpy -681.2 kJ/mol, or -1.412 eV per atom (at 298 K, by solution calorimetry).", "Measured: formation enthalpy -681.2 kJ/mol (at 298 K, by solution calorimetry).", "Measured: volume 12.71 Å³/atom (293 K, diffraction)."], "structure": {"cell": {"a": 9.289, "b": 9.564, "c": 5.739}, "sites": [["Pt", "8a", 0, 0, 0], ["F", "16b", 0.1181, 0.0858, 0.7768], ["F", "16b", 0.1199, 0.0878, 0.2601]], "relaxed_in": "r²SCAN", "before_relaxation": {"source": "a measured one from the Crystallography Open Database", "space_group": "Fdd2", "cell": {"a": 9.284, "b": 9.59, "c": 5.712}, "sites": [["Pt", "8a", 0, 0, 0], ["F", "16b", 0.1109, 0.087, 0.782], ["F", "16b", 0.1134, 0.0909, 0.267]]}}, "notes_on_the_results": {"notes": ["Through its 6 F, Pt shares corners with 4 Pt (Pt–F–Pt 130°).", "No moments survive from a start with parallel spins.", "The band gap is indirect, from Γ to a point near k = (0.25, 0.42, 0). The least direct gap lies at a point near k = (0, 0.33, 0). Here k is in the reciprocal axes of the conventional cell."]}, "run_times": {"relaxation_and_ground_state": ["Our DFT code, r²SCAN single point, 3 runs (10 atoms): from 6 s (45 k-points) to 12 s (72 k-points, spin-polarised) on 4 vCPUs (AMD EPYC), summing to 29 s.", "Our DFT code, r²SCAN relaxation (10 atoms, 72 k-points, 7 steps): 12 s on 4 vCPUs (AMD EPYC).", "Our DFT code, r²SCAN single point with band energies, 2 runs (10 atoms, 72 k-points): 9 s (bands at 25 k-points) and 12 s (bands at 96 k-points) on 4 vCPUs (AMD EPYC).", "Our DFT code, r²SCAN+SOC single point with band energies (10 atoms, 45 k-points, bands at 12 k-points): 16 s on 4 vCPUs (AMD EPYC).", "Our DFT code, r²SCAN+SOC single point with band energies (10 atoms, 45 k-points, with a search for the band edges over many further k-points): 15 s on 16 vCPUs (AMD EPYC).", "Together these used 9.2 vCPU-minutes."]}}